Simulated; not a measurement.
{"what": "The passage of one Pt atom through graphene with a six-atom hole (one ring).", "series": ["Metals through graphene with a six-atom hole (one ring) (the metal changes)", "Pt through openings in graphene (the opening changes)", "Pt through sheets with a six-atom hole (one ring) (the sheet changes)"], "method": "Plane-wave PAW DFT in our DFT code, with a smooth cutoff about 570 eV, Gaussian smearing of 0.05 eV, a dipole correction and a search for lower electronic states at each minimum and top. Structures, and every value that names no other method, are from r²SCAN+rVV10 on a shifted 2×2 k-mesh, at its own lattice constant. The values of HSE06+rVV10, rev-vdW-DF2, RPBE are single points at those structures, and not their own minima or saddles. HSE06's rVV10 has our DFT code's own fitted damping. RPBE has no dispersion. Each value under energies includes the change that r²SCAN+rVV10 gave on a shifted 4×4 k-mesh. The periodic cell is neutral, with one guest, and the sheet free-standing, with no substrate, metal film or field. Energies are static, with no zero-point or thermal terms, and with collinear spin and no spin–orbit coupling.", "search": "The learned potential PET-MAD-S 1.6 proposed the structures: it dropped the atom on up to ten spots of each face (or of one, where they're alike) and put it at 16 random places in the sheet, all within 3.4 Å of the defect's middle. The minima and tops given here were then relaxed in r²SCAN+rVV10, with every atom free and the cell fixed, the tops by a climbing elastic band. The atom was also dropped into the widest channel in r²SCAN+rVV10 itself. The path is the lowest over all those hops, which may be joined through copies by symmetry. Hops that looked far lower than the highest weren't climbed. No path was tried on which the atom stays behind in place of one of the sheet's, so a lower route may exist. The landings and the path were chosen on the coarser k-mesh. In choosing the deepest minimum, one more within 0.15 eV of the lowest was also compared on the finer one.", "lab_check": "The barriers are unchecked, as we found no measured one for a metal's passage through a known opening. Against related measurements, mostly on supported sheets or bulk crystals, r²SCAN+rVV10 missed two of our marks. Taking a top under the free atom's energy plus 0.3 eV as passable, it gave 4 of 5 reported outcomes (3 of them inferred with DFT's help), but not the only one that was blocked, Au at bilayer silica. For K on graphene it gave a binding 46% (0.46 eV) stronger, and a height just over 7% lower, than those on graphite, against marks of 25% and 7%. It met our marks on 6 bond lengths in graphene's holes (1.2% off on average; 4 are EXAFS fits of N-doped carbon powders) and on adatoms' sites and magnetism (5 of 6 right, but not Co's site).", "known_errors": "The search can miss a lower path or minimum. A second one, with other random starts and twice the effort, moved 5 of 58 random cases' barriers by over 0.1 eV: one down by 0.4 eV (53%), and four up by 8 to 14%. Another learned potential led DFT to a barrier over 0.1 eV lower in 2 of 27 (by 4 to 5%), and to such a deeper minimum in 1 of 28 (by 7% of its binding). Cells about twice as large moved 10 barriers by 0.05 eV on average (1.5% of their mean, but 45% of the smallest), and their binding energies by up to 7%, though the cases that depend most on the k-mesh weren't among them. In 4 cases VASP, on the same structures, differed by up to 0.02 eV in the barrier (at most 8%) and up to 0.13 eV in the binding energy (29% of that one).", "definitions": "A minimum counts if the guest has pulled none of the sheet's atoms from its place and lies within 4.2 Å of the defect's axis, or else only where no other was found. A landing is the lowest such one that an atom dropped from that side relaxed into, which can lie within the sheet, or at which the proposed paths stopped at over 0.5 Å from the middle on that side, if the way from there has the same top. A barrier is the path's top over that landing, so it leaves out the energy to get away again afterwards. The binding energy is the free atom's and the empty sheet's, less that of the deepest minimum that counts, which needn't lie on the path. A height is over the sheet's middle plane, as that lies about the atom. The solid metal is fcc Pt.", "empty_sheet": {"cell": "C66", "unstrained_lattice_constant_A": 2.455, "faces_are_alike": true, "widest_straight_channel_radius_to_the_nuclei_A": 2.92, "buckling_A": 0.0, "cell_moment_muB": {"r²SCAN+rVV10": 0.0, "HSE06+rVV10": 0.0, "rev-vdW-DF2": 0.0, "RPBE": 0.0}, "work_function_of_the_upper_face_eV": 4.36, "about": "This is the lowest form that was found from starts near the plain cut. One whose atoms have hopped to other sites could be lower.", "largest_move_as_the_opening_relaxed_A": 0.09}, "free_atom_moment_muB": {"r²SCAN+rVV10": 2.0, "HSE06+rVV10": 2.0, "rev-vdW-DF2": 2.0, "RPBE": 2.0}, "outcome": "From above the atom relaxes as far as it does from below, so no barrier was found on the way in. What holds it back is the depth of its minimum. In r²SCAN+rVV10 the opening holds the atom 6.6 eV more tightly than the perfect sheet does, so getting away costs more than passing.", "energies": {"barrier_from_above_eV": {"r²SCAN+rVV10": 0.0}, "binding_energy_eV": {"r²SCAN+rVV10": 8.36, "HSE06+rVV10": 8.16, "rev-vdW-DF2": 8.9, "RPBE": 8.01}, "deepest_minimum_over_the_solid_metal_eV": {"r²SCAN+rVV10": -2.25}, "deepest_minimum_over_an_adatom_on_the_perfect_sheet_eV": {"r²SCAN+rVV10": -6.61, "HSE06+rVV10": -6.56, "rev-vdW-DF2": -7.04, "RPBE": -6.92}}, "agreement": {"binding_energy": "The 4 functionals span 0.89 eV (11% of r²SCAN+rVV10's value), and agree on the sign."}, "landing_from_above": {"height_A": 0.0, "nearest_neighbours_A": {"C": [1.88, 2.31]}, "guest_hirshfeld_moment_muB": 0.05, "guest_bader_charge_e": 0.32, "largest_move_of_a_sheet_atom_A": 0.26, "cell_moment_muB": {"r²SCAN+rVV10": 1.0, "HSE06+rVV10": 1.0, "rev-vdW-DF2": 1.0, "RPBE": 1.0}, "work_function_of_the_upper_face_eV": 4.99}, "structures": {"about": "Cartesian positions in Å, from r²SCAN+rVV10, of the guest and of 24 of the sheet's atoms about its way.", "cell": [[14.728, 0.0, 0.0], [-7.364, 12.755, 0.0], [0.0, 0.0, 14.0]], "empty": ["C -1.22 3.55 0.00", "C 0.00 2.92 0.00", "C 2.46 -2.83 0.00", "C 3.69 -3.55 0.00", "C 2.53 -1.46 0.00", "C 2.53 1.46 0.00", "C 3.68 0.71 0.00", "C 1.22 3.55 0.00", "C 2.46 2.83 0.00", "C 3.68 -0.71 0.00", "C 4.92 -1.42 0.00", "C -3.69 -3.55 0.00", "C -4.92 -1.42 0.00", "C -3.68 0.71 0.00", "C -1.23 -4.97 0.00", "C -2.46 -2.83 0.00", "C -1.22 -3.55 0.00", "C -3.68 -0.71 0.00", "C -2.53 -1.46 0.00", "C -2.53 1.46 0.00", "C -2.46 2.83 0.00", "C 1.23 -4.97 0.00", "C 0.00 -2.92 0.00", "C 1.22 -3.55 0.00"], "landing_from_above": ["Pt -0.01 -1.01 0.01", "C -1.22 3.57 -0.01", "C 0.00 2.94 -0.01", "C 2.42 -2.82 0.01", "C 3.66 -3.53 0.00", "C 2.28 -1.41 0.00", "C 2.50 1.48 0.00", "C 3.63 0.70 0.00", "C 1.22 3.57 -0.01", "C 2.45 2.85 -0.01", "C 3.56 -0.74 0.00", "C 4.84 -1.42 0.00", "C -3.66 -3.53 0.00", "C -4.84 -1.42 0.00", "C -3.63 0.70 0.00", "C -1.22 -4.99 0.00", "C -2.42 -2.83 0.00", "C -1.22 -3.59 0.01", "C -3.56 -0.73 0.00", "C -2.28 -1.41 0.00", "C -2.50 1.48 0.00", "C -2.45 2.85 0.00", "C 1.22 -4.99 0.00", "C 0.00 -2.89 0.01", "C 1.22 -3.58 0.01"]}, "run_times": ["relaxation with r²SCAN+rVV10 in our DFT code (2 atoms): 4 s on 8 vCPUs (AMD EPYC).", "starting structures, relaxed by the learned potential PET-MAD-S 1.6 (66 atoms): 50 s on 4 vCPUs (AMD EPYC).", "r²SCAN+rVV10 relaxations in our DFT code, with searches for lower electronic states, 25 runs (66 to 67 atoms): 136 to 585 s each on 16 vCPUs (AMD EPYC, Intel Xeon).", "a search for resting places and paths, by the learned potential PET-MAD-S 1.6 (67 atoms): 142 s on 8 vCPUs (AMD EPYC).", "single points in our DFT code, with searches for lower electronic states, by r²SCAN+rVV10, rev-vdW-DF2, RPBE, 4 runs (1 to 67 atoms): 229 to 1,025 s each on 16 vCPUs (AMD EPYC, AMD EPYC 9755).", "HSE06+rVV10 single point in our DFT code, started from r²SCAN+rVV10's, with searches for lower electronic states, 3 runs (1 to 67 atoms): 41 to 56 s each on one H200.", "r²SCAN+rVV10 relaxation of the solid metal in our DFT code (1 atoms): 10 s on 8 vCPUs (AMD EPYC)."]}